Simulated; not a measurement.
{"material": "amorphous Al₀.₉Sn₀.₁O₁.₅₅ on 4H-SiC", "family": "amorphous insulators on GaN and silicon carbide", "design": {"channel": "4H-SiC", "host": "Al", "guest": "Sn", "share": 0.1, "nitrogen": 0}, "what": "one periodic stack of amorphous Al₀.₉Sn₀.₁O₁.₅₅ and 4H-SiC(0001), with two interfaces", "formula": "Al40Sn4C120H24O80Si120", "method": "Quenched from the melt with the learned potential PET-MAD, and partly relaxed in r²SCAN with the channel's inner planes held. The barriers use this stack's line-up, HSE06 edges for the channel, and dielectric-dependent PBE0 edges for the vibrating glass. The channel is two mirrored halves, whose backs are capped with hydrogen and face each other across a gap.", "check_against_measurements": {"summary": "Barriers for holes were compared with 18 photoemission values from three groups, mostly of simple oxides on GaN. A change of insulator within one group's values was 0.63 eV off, against 1.03 eV for predicting no change, but among the metal oxides alone it was hardly better than predicting no change. Barriers for electrons failed the same check (1.6 eV off, no better than no change), and oxynitrides, the interface's own dipole and the other properties are unchecked.", "properties": {"barrier for holes": {"bar": "missed, with an error in a change of 0.63 eV, where 0.5 was allowed and predicting no change gives 1.03", "least_change_taken_as_resolved": "0.65 eV"}}, "failed": {"barrier for electrons": "an error in a change of 1.63 eV, against a bar of 0.50 and 1.60 for predicting no change"}}, "known_limit": "Against 12 measured cases on GaN and SiC, ten of this method's conduction edges were within about 0.8 eV, as often high as low. MgO's was about 3 eV too low, and that of an oxide of Al and Ti 1.5 eV too high. So a change in the barrier for electrons between insulators was no better than predicting none.", "caveats": ["By our own rule, a cell is partly crystallised if its cations' strongest Bragg peak is over half a perfect crystal's. Glassy ones have 0.15 to 0.4 of it, and some lie between.", "The hybrid's gaps of these glasses can miss those of real films by about 2 eV either way. Silica's is 9.9 eV against a measured 8.9 (Afanas'ev and Stesmans, 2000), and MgO's barriers on GaN are 2.3 eV for holes and 0.1 for electrons, against a measured 1.2 and 2.8 (Supardan and colleagues, 2019)."], "against_photoemission": "This very pair wasn't compared. In the check's Al₂O₃ on 4H-SiC, the insulator's conduction edge over the channel's valence edge is 0.82 eV below one group's measured value, and the barrier for holes is 0.71 eV above one group's measured value. This design may miss by another amount.", "quench_ps": 13.8, "partly_crystallised": false, "strongest_bragg_peak_of_the_cations": 0.206, "barriers_ev": {"electrons": null, "holes": null}, "r2scan_gap_at_one_k_point_ev": 0.022, "largest_force_left_ev_angstrom": 0.067, "structure_from_learned_potential": {"lattice_angstrom": [[9.228, 5.328, 0.0], [-9.228, 5.328, 0.0], [0.0, 0.0, 44.594]], "sites_fractional": [["Si", 0.9963, 0.5023, 0.6144], ["Si", 0.1702, 0.8373, 0.6132], ["Si", 0.9946, 0.9947, 0.6157], ["Si", 0.1654, 0.3403, 0.6162], ["Si", 0.3363, 0.6682, 0.6137], ["Si", 0.3368, 0.168, 0.6162], ["Si", 0.4964, 0.4987, 0.6148], ["Si", 0.665, 0.8369, 0.6147], ["Si", 0.4985, 0.9991, 0.6152], ["Si", 0.6662, 0.3405, 0.6155], ["Si", 0.8347, 0.6677, 0.6138], ["Si", 0.84, 0.1706, 0.6161], ["C", 0.1666, 0.6673, 0.6007], ["C", 0.3358, 0.0034, 0.5999], ["C", 0.1651, 0.1675, 0.6036], ["C", 0.3321, 0.4997, 0.5997], ["C", 0.5009, 0.836, 0.5995], ["C", 0.499, 0.334, 0.6002], ["C", 0.6658, 0.6684, 0.6015], ["C", 0.8335, 0.0018, 0.6006], ["C", 0.6691, 0.1701, 0.6031], ["C", 0.832, 0.5014, 0.5995], ["C", 0.0008, 0.8347, 0.5997], ["C", 0.9997, 0.3365, 0.6004], ["Si", 0.1665, 0.6665, 0.5582], ["Si", 0.3341, 0.0009, 0.5581], ["Si", 0.1664, 0.1669, 0.5594], ["Si", 0.3329, 0.4995, 0.558], ["Si", 0.5003, 0.8339, 0.5579], ["Si", 0.4996, 0.3332, 0.5583], ["Si", 0.6662, 0.6669, 0.5586], ["Si", 0.8334, 0.0004, 0.5583], ["Si", 0.6672, 0.1674, 0.5593], ["Si", 0.8329, 0.4999, 0.5578], ["Si", 0.0001, 0.8338, 0.5579], ["Si", 0.9999, 0.3337, 0.5583], ["C", 0.1667, 0.5, 0.5441], ["C", 0.3333, 0.8333, 0.5441], ["C", 0.1667, 1.0, 0.5441], ["C", 0.3333, 0.3333, 0.5441], ["C", 0.5, 0.6667, 0.5441], ["C", 0.5, 0.1667, 0.5441], ["C", 0.6667, 0.5, 0.5441], ["C", 0.8333, 0.8333, 0.5441], ["C", 0.6667, 1.0, 0.5441], ["C", 0.8333, 0.3333, 0.5441], ["C", 0.0, 0.6667, 0.5441], ["C", 0.0, 0.1667, 0.5441], ["Si", 0.1667, 0.5, 0.5016], ["Si", 0.3333, 0.8333, 0.5016], ["Si", 0.1667, 1.0, 0.5016], ["Si", 0.3333, 0.3333, 0.5016], ["Si", 0.5, 0.6667, 0.5016], ["Si", 0.5, 0.1667, 0.5016], ["Si", 0.6667, 0.5, 0.5016], ["Si", 0.8333, 0.8333, 0.5016], ["Si", 0.6667, 1.0, 0.5016], ["Si", 0.8333, 0.3333, 0.5016], ["Si", 0.0, 0.6667, 0.5016], ["Si", 0.0, 0.1667, 0.5016], ["C", 0.1667, 0.6667, 0.4875], ["C", 0.3333, 0.0, 0.4875], ["C", 0.1667, 0.1667, 0.4875], ["C", 0.3333, 0.5, 0.4875], ["C", 0.5, 0.8333, 0.4875], ["C", 0.5, 0.3333, 0.4875], ["C", 0.6667, 0.6667, 0.4875], ["C", 0.8333, 0.0, 0.4875], ["C", 0.6667, 0.1667, 0.4875], ["C", 0.8333, 0.5, 0.4875], ["C", 0.0, 0.8333, 0.4875], ["C", 0.0, 0.3333, 0.4875], ["Si", 0.1667, 0.6667, 0.4451], ["Si", 0.3333, 0.0, 0.4451], ["Si", 0.1667, 0.1667, 0.4451], ["Si", 0.3333, 0.5, 0.4451], ["Si", 0.5, 0.8333, 0.4451], ["Si", 0.5, 0.3333, 0.4451], ["Si", 0.6667, 0.6667, 0.4451], ["Si", 0.8333, 0.0, 0.4451], ["Si", 0.6667, 0.1667, 0.4451], ["Si", 0.8333, 0.5, 0.4451], ["Si", 0.0, 0.8333, 0.4451], ["Si", 0.0, 0.3333, 0.4451], ["C", 1.0, 0.5, 0.4312], ["C", 0.1667, 0.8333, 0.4312], ["C", 0.0, 0.0, 0.4312], ["C", 0.1667, 0.3333, 0.4312], ["C", 0.3333, 0.6667, 0.4312], ["C", 0.3333, 0.1667, 0.4312], ["C", 0.5, 0.5, 0.4312], ["C", 0.6667, 0.8333, 0.4312], ["C", 0.5, 1.0, 0.4312], ["C", 0.6667, 0.3333, 0.4312], ["C", 0.8333, 0.6667, 0.4312], ["C", 0.8333, 0.1667, 0.4312], ["Si", 1.0, 0.5, 0.3887], ["Si", 0.1667, 0.8333, 0.3887], ["Si", 0.0, 0.0, 0.3887], ["Si", 0.1667, 0.3333, 0.3887], ["Si", 0.3333, 0.6667, 0.3887], ["Si", 0.3333, 0.1667, 0.3887], ["Si", 0.5, 0.5, 0.3887], ["Si", 0.6667, 0.8333, 0.3887], ["Si", 0.5, 1.0, 0.3887], ["Si", 0.6667, 0.3333, 0.3887], ["Si", 0.8333, 0.6667, 0.3887], ["Si", 0.8333, 0.1667, 0.3887], ["C", 0.1667, 0.6667, 0.3745], ["C", 0.3333, 0.0, 0.3745], ["C", 0.1667, 0.1667, 0.3745], ["C", 0.3333, 0.5, 0.3745], ["C", 0.5, 0.8333, 0.3745], ["C", 0.5, 0.3333, 0.3745], ["C", 0.6667, 0.6667, 0.3745], ["C", 0.8333, 0.0, 0.3745], ["C", 0.6667, 0.1667, 0.3745], ["C", 0.8333, 0.5, 0.3745], ["C", 0.0, 0.8333, 0.3745], ["C", 0.0, 0.3333, 0.3745], ["H", 0.1667, 0.6667, 0.3505], ["H", 0.3333, 0.0, 0.3505], ["H", 0.1667, 0.1667, 0.3505], ["H", 0.3333, 0.5, 0.3505], ["H", 0.5, 0.8333, 0.3505], ["H", 0.5, 0.3333, 0.3505], ["H", 0.6667, 0.6667, 0.3505], ["H", 0.8333, 0.0, 0.3505], ["H", 0.6667, 0.1667, 0.3505], ["H", 0.8333, 0.5, 0.3505], ["H", 0.0, 0.8333, 0.3505], ["H", 0.0, 0.3333, 0.3505], ["Si", 0.0034, 0.5043, 0.9989], ["Si", 0.169, 0.8358, 0.001], ["Si", 0.0005, 0.9983, 0.9994], ["Si", 0.1653, 0.3328, 0.0], ["Si", 0.3354, 0.6688, 0.0009], ["Si", 0.3332, 0.1676, 0.998], ["Si", 0.5004, 0.5068, 0.9979], ["Si", 0.6703, 0.8359, 0.0006], ["Si", 0.5022, 0.0021, 0.9995], ["Si", 0.6661, 0.3338, 0.0], ["Si", 0.8318, 0.6689, 0.999], ["Si", 0.8349, 0.1683, 0.0002], ["C", 0.1695, 0.6684, 0.0151], ["C", 0.3364, 0.004, 0.0139], ["C", 0.1673, 0.1666, 0.0138], ["C", 0.3338, 0.5012, 0.0139], ["C", 0.5016, 0.8347, 0.0145], ["C", 0.4987, 0.3375, 0.0127], ["C", 0.6654, 0.6676, 0.0143], ["C", 0.8358, 0.0016, 0.0148], ["C", 0.6674, 0.1682, 0.0147], ["C", 0.8347, 0.5019, 0.0133], ["C", 0.0002, 0.8327, 0.0145], ["C", 0.0002, 0.3359, 0.0139], ["Si", 0.167, 0.6667, 0.0566], ["Si", 0.3342, 0.0012, 0.056], ["Si", 0.1668, 0.1664, 0.0559], ["Si", 0.3338, 0.5002, 0.0561], ["Si", 0.5002, 0.8337, 0.0564], ["Si", 0.4993, 0.3343, 0.0555], ["Si", 0.6662, 0.6665, 0.0562], ["Si", 0.834, 0.0002, 0.0564], ["Si", 0.6667, 0.1668, 0.0563], ["Si", 0.8339, 0.5005, 0.0557], ["Si", 0.9997, 0.8331, 0.0562], ["Si", 0.9998, 0.3338, 0.0561], ["C", 0.1667, 0.5, 0.0705], ["C", 0.3333, 0.8333, 0.0705], ["C", 0.1667, 1.0, 0.0705], ["C", 0.3333, 0.3333, 0.0705], ["C", 0.5, 0.6667, 0.0705], ["C", 0.5, 0.1667, 0.0705], ["C", 0.6667, 0.5, 0.0705], ["C", 0.8333, 0.8333, 0.0705], ["C", 0.6667, 1.0, 0.0705], ["C", 0.8333, 0.3333, 0.0705], ["C", 0.0, 0.6667, 0.0705], ["C", 0.0, 0.1667, 0.0705], ["Si", 0.1667, 0.5, 0.1129], ["Si", 0.3333, 0.8333, 0.1129], ["Si", 0.1667, 1.0, 0.1129], ["Si", 0.3333, 0.3333, 0.1129], ["Si", 0.5, 0.6667, 0.1129], ["Si", 0.5, 0.1667, 0.1129], ["Si", 0.6667, 0.5, 0.1129], ["Si", 0.8333, 0.8333, 0.1129], ["Si", 0.6667, 1.0, 0.1129], ["Si", 0.8333, 0.3333, 0.1129], ["Si", 0.0, 0.6667, 0.1129], ["Si", 0.0, 0.1667, 0.1129], ["C", 0.1667, 0.6667, 0.1271], ["C", 0.3333, 0.0, 0.1271], ["C", 0.1667, 0.1667, 0.1271], ["C", 0.3333, 0.5, 0.1271], ["C", 0.5, 0.8333, 0.1271], ["C", 0.5, 0.3333, 0.1271], ["C", 0.6667, 0.6667, 0.1271], ["C", 0.8333, 0.0, 0.1271], ["C", 0.6667, 0.1667, 0.1271], ["C", 0.8333, 0.5, 0.1271], ["C", 0.0, 0.8333, 0.1271], ["C", 0.0, 0.3333, 0.1271], ["Si", 0.1667, 0.6667, 0.1694], ["Si", 0.3333, 0.0, 0.1694], ["Si", 0.1667, 0.1667, 0.1694], ["Si", 0.3333, 0.5, 0.1694], ["Si", 0.5, 0.8333, 0.1694], ["Si", 0.5, 0.3333, 0.1694], ["Si", 0.6667, 0.6667, 0.1694], ["Si", 0.8333, 0.0, 0.1694], ["Si", 0.6667, 0.1667, 0.1694], ["Si", 0.8333, 0.5, 0.1694], ["Si", 0.0, 0.8333, 0.1694], ["Si", 0.0, 0.3333, 0.1694], ["C", 1.0, 0.5, 0.1834], ["C", 0.1667, 0.8333, 0.1834], ["C", 0.0, 0.0, 0.1834], ["C", 0.1667, 0.3333, 0.1834], ["C", 0.3333, 0.6667, 0.1834], ["C", 0.3333, 0.1667, 0.1834], ["C", 0.5, 0.5, 0.1834], ["C", 0.6667, 0.8333, 0.1834], ["C", 0.5, 1.0, 0.1834], ["C", 0.6667, 0.3333, 0.1834], ["C", 0.8333, 0.6667, 0.1834], ["C", 0.8333, 0.1667, 0.1834], ["Si", 1.0, 0.5, 0.2258], ["Si", 0.1667, 0.8333, 0.2258], ["Si", 0.0, 0.0, 0.2258], ["Si", 0.1667, 0.3333, 0.2258], ["Si", 0.3333, 0.6667, 0.2258], ["Si", 0.3333, 0.1667, 0.2258], ["Si", 0.5, 0.5, 0.2258], ["Si", 0.6667, 0.8333, 0.2258], ["Si", 0.5, 1.0, 0.2258], ["Si", 0.6667, 0.3333, 0.2258], ["Si", 0.8333, 0.6667, 0.2258], ["Si", 0.8333, 0.1667, 0.2258], ["C", 0.1667, 0.6667, 0.24], ["C", 0.3333, 0.0, 0.24], ["C", 0.1667, 0.1667, 0.24], ["C", 0.3333, 0.5, 0.24], ["C", 0.5, 0.8333, 0.24], ["C", 0.5, 0.3333, 0.24], ["C", 0.6667, 0.6667, 0.24], ["C", 0.8333, 0.0, 0.24], ["C", 0.6667, 0.1667, 0.24], ["C", 0.8333, 0.5, 0.24], ["C", 0.0, 0.8333, 0.24], ["C", 0.0, 0.3333, 0.24], ["H", 0.1667, 0.6667, 0.264], ["H", 0.3333, 0.0, 0.264], ["H", 0.1667, 0.1667, 0.264], ["H", 0.3333, 0.5, 0.264], ["H", 0.5, 0.8333, 0.264], ["H", 0.5, 0.3333, 0.264], ["H", 0.6667, 0.6667, 0.264], ["H", 0.8333, 0.0, 0.264], ["H", 0.6667, 0.1667, 0.264], ["H", 0.8333, 0.5, 0.264], ["H", 0.0, 0.8333, 0.264], ["H", 0.0, 0.3333, 0.264], ["O", 0.5614, 0.7136, 0.9137], ["Al", 0.1128, 0.5117, 0.8922], ["O", 0.8434, 0.5715, 0.7544], ["O", 0.4832, 0.4573, 0.7527], ["Al", 0.8615, 0.8601, 0.8488], ["Al", 0.8162, 0.5046, 0.6777], ["O", 0.1566, 0.9304, 0.9124], ["O", 0.8145, 0.33, 0.7964], ["O", 0.7078, 0.8491, 0.7586], ["O", 0.9744, 0.4933, 0.651], ["O", 0.9167, 0.6279, 0.8172], ["Al", 0.5262, 0.7732, 0.7735], ["O", 0.9216, 0.0272, 0.7076], ["Al", 0.4591, 0.4459, 0.7939], ["Al", 0.1251, 0.2236, 0.7758], ["O", 0.1566, 0.9652, 0.6957], ["O", 0.666, 0.3711, 0.6516], ["O", 0.0055, 0.8354, 0.8615], ["Sn", 0.5356, 0.2175, 0.8647], ["O", 0.3352, 0.1638, 0.9617], ["Al", 0.7309, 0.5531, 0.8282], ["O", 0.1354, 0.4701, 0.8551], ["O", 0.419, 0.454, 0.8373], ["O", 0.3304, 0.668, 0.9629], ["O", 0.3589, 0.3739, 0.6962], ["Al", 0.6516, 0.1963, 0.7785], ["O", 0.202, 0.6945, 0.9097], ["Al", 0.6375, 0.8667, 0.8862], ["Al", 0.5158, 0.644, 0.8377], ["Al", 0.0186, 0.826, 0.6702], ["Al", 0.0161, 0.3893, 0.6766], ["O", 0.9629, 0.9598, 0.6525], ["O", 0.5004, 0.172, 0.6964], ["O", 0.8134, 0.674, 0.9636], ["O", 0.9743, 0.5807, 0.886], ["O", 0.8263, 0.1545, 0.9641], ["O", 0.6989, 0.6849, 0.8444], ["Al", 0.7814, 0.015, 0.7347], ["Al", 0.3422, 0.1235, 0.8081], ["Al", 0.1146, 0.7801, 0.8859], ["O", 0.4504, 0.6817, 0.6983], ["O", 0.5113, 0.0251, 0.8669], ["O", 0.8716, 0.1723, 0.6528], ["Al", 0.7916, 0.4866, 0.8905], ["Al", 0.7087, 0.6888, 0.9339], ["Al", 0.4067, 0.5948, 0.9354], ["O", 0.7032, 0.1179, 0.7479], ["O", 0.4953, 0.6332, 0.7983], ["O", 0.9872, 0.3214, 0.9077], ["O", 0.6973, 0.0268, 0.9101], ["O", 0.0719, 0.5268, 0.7938], ["O", 0.6352, 0.4685, 0.7967], ["O", 0.1616, 0.3699, 0.6524], ["O", 0.3043, 0.2558, 0.7936], ["Al", 0.3458, 0.0079, 0.6789], ["Al", 0.294, 0.6907, 0.7143], ["O", 0.6855, 0.426, 0.8571], ["O", 0.6776, 0.9887, 0.6985], ["Al", 0.1765, 0.6844, 0.9483], ["O", 0.9941, 0.8651, 0.7476], ["O", 0.1785, 0.8303, 0.9652], ["O", 0.9529, 0.6773, 0.6966], ["O", 0.3462, 0.1652, 0.8471], ["Al", 0.8873, 0.9012, 0.7743], ["Al", 0.0058, 0.9546, 0.9259], ["O", 0.5191, 0.9978, 0.9634], ["Al", 0.6747, 0.0033, 0.9489], ["Al", 0.4979, 0.3369, 0.6778], ["Al", 0.6674, 0.2138, 0.7157], ["Al", 0.6494, 0.4629, 0.7426], ["O", 0.4782, 0.4829, 0.651], ["O", 0.2569, 0.4775, 0.9128], ["O", 0.482, 0.98, 0.6515], ["O", 0.516, 0.8974, 0.7977], ["O", 0.6569, 0.3261, 0.9643], ["O", 0.934, 0.8826, 0.8109], ["Al", 0.0774, 0.0236, 0.7224], ["Al", 0.6009, 0.3366, 0.9297], ["O", 0.2053, 0.7874, 0.8502], ["Sn", 0.9741, 0.3544, 0.8266], ["O", 0.8548, 0.67, 0.65], ["O", 0.6727, 0.845, 0.9639], ["O", 0.0764, 0.2545, 0.8128], ["O", 0.8425, 0.3493, 0.6975], ["Al", 0.3168, 0.3636, 0.7334], ["O", 0.6829, 0.5188, 0.9157], ["O", 0.1315, 0.1482, 0.9173], ["O", 0.9444, 0.0827, 0.7649], ["O", 0.5002, 0.5327, 0.9607], ["O", 0.0272, 0.5268, 0.9629], ["O", 0.1983, 0.4005, 0.7578], ["O", 0.3588, 0.8628, 0.698], ["O", 0.7133, 0.2998, 0.9037], ["Al", 0.2791, 0.1125, 0.9246], ["O", 0.7901, 0.9576, 0.8632], ["O", 0.4462, 0.227, 0.9069], ["O", 0.227, 0.9369, 0.8047], ["O", 0.0001, 0.9888, 0.9638], ["O", 0.6669, 0.8602, 0.6515], ["O", 0.129, 0.6562, 0.7398], ["Al", 0.1887, 0.5605, 0.7638], ["O", 0.3658, 0.691, 0.7527], ["Al", 0.823, 0.0038, 0.6728], ["Al", 0.997, 0.7061, 0.734], ["Al", 0.8995, 0.5153, 0.7862], ["Sn", 0.408, 0.8908, 0.8333], ["O", 0.1787, 0.5057, 0.698], ["Al", 0.5083, 0.8493, 0.6774], ["Sn", 0.2214, 0.2899, 0.8533], ["O", 0.1993, 0.1778, 0.7417], ["O", 0.6592, 0.4676, 0.7022], ["O", 0.517, 0.1461, 0.8064], ["O", 0.6265, 0.2917, 0.7489], ["O", 0.4883, 0.7699, 0.8576], ["O", 0.3595, 0.1685, 0.6526], ["Al", 0.0706, 0.8154, 0.8255], ["Al", 0.3434, 0.5178, 0.675], ["O", 0.357, 0.6701, 0.6494], ["Al", 0.1224, 0.3034, 0.9273], ["Al", 0.8106, 0.2038, 0.8933], ["O", 0.1736, 0.8527, 0.6495], ["O", 0.1669, 0.3366, 0.9644], ["O", 0.8176, 0.2463, 0.8554], ["O", 0.8425, 0.8286, 0.912]]}, "structure_after_r2scan": {"lattice_angstrom": [[9.228, 5.328, 0.0], [-9.228, 5.328, 0.0], [0.0, 0.0, 44.594]], "sites_fractional": [["Si", 0.9954, 0.5002, 0.6143], ["Si", 0.1693, 0.8361, 0.6131], ["Si", 0.9938, 0.9934, 0.6158], ["Si", 0.1655, 0.3392, 0.6159], ["Si", 0.3362, 0.6672, 0.6136], ["Si", 0.3359, 0.1666, 0.6158], ["Si", 0.4961, 0.4974, 0.6147], ["Si", 0.6646, 0.8365, 0.6149], ["Si", 0.4969, 0.9975, 0.6149], ["Si", 0.6654, 0.338, 0.615], ["Si", 0.834, 0.666, 0.6138], ["Si", 0.84, 0.1696, 0.6159], ["C", 0.166, 0.666, 0.6011], ["C", 0.3345, 0.0019, 0.5997], ["C", 0.1642, 0.1662, 0.6037], ["C", 0.3319, 0.4989, 0.5997], ["C", 0.5003, 0.8347, 0.5995], ["C", 0.4983, 0.3327, 0.6001], ["C", 0.6653, 0.6677, 0.6019], ["C", 0.8328, 0.0005, 0.6007], ["C", 0.6682, 0.168, 0.6031], ["C", 0.8314, 0.4998, 0.5995], ["C", 0.9999, 0.8333, 0.5998], ["C", 0.9994, 0.3354, 0.6004], ["Si", 0.1665, 0.6663, 0.5584], ["Si", 0.334, 0.0009, 0.558], ["Si", 0.1664, 0.1667, 0.5595], ["Si", 0.333, 0.4995, 0.5581], ["Si", 0.5004, 0.8338, 0.5579], ["Si", 0.4996, 0.3331, 0.5583], ["Si", 0.6663, 0.667, 0.5588], ["Si", 0.8334, 0.0003, 0.5584], ["Si", 0.6673, 0.1671, 0.5592], ["Si", 0.833, 0.4999, 0.5579], ["Si", 0.0001, 0.8338, 0.558], ["Si", 0.0, 0.3338, 0.5583], ["C", 0.1667, 0.5, 0.5441], ["C", 0.3333, 0.8333, 0.5441], ["C", 0.1667, 1.0, 0.5441], ["C", 0.3333, 0.3333, 0.5441], ["C", 0.5, 0.6667, 0.5441], ["C", 0.5, 0.1667, 0.5441], ["C", 0.6667, 0.5, 0.5441], ["C", 0.8333, 0.8333, 0.5441], ["C", 0.6667, 1.0, 0.5441], ["C", 0.8333, 0.3333, 0.5441], ["C", 0.0, 0.6667, 0.5441], ["C", 0.0, 0.1667, 0.5441], ["Si", 0.1667, 0.5, 0.5016], ["Si", 0.3333, 0.8333, 0.5016], ["Si", 0.1667, 1.0, 0.5016], ["Si", 0.3333, 0.3333, 0.5016], ["Si", 0.5, 0.6667, 0.5016], ["Si", 0.5, 0.1667, 0.5016], ["Si", 0.6667, 0.5, 0.5016], ["Si", 0.8333, 0.8333, 0.5016], ["Si", 0.6667, 1.0, 0.5016], ["Si", 0.8333, 0.3333, 0.5016], ["Si", 0.0, 0.6667, 0.5016], ["Si", 0.0, 0.1667, 0.5016], ["C", 0.1667, 0.6667, 0.4875], ["C", 0.3333, 0.0, 0.4875], ["C", 0.1667, 0.1667, 0.4875], ["C", 0.3333, 0.5, 0.4875], ["C", 0.5, 0.8333, 0.4875], ["C", 0.5, 0.3333, 0.4875], ["C", 0.6667, 0.6667, 0.4875], ["C", 0.8333, 0.0, 0.4875], ["C", 0.6667, 0.1667, 0.4875], ["C", 0.8333, 0.5, 0.4875], ["C", 0.0, 0.8333, 0.4875], ["C", 0.0, 0.3333, 0.4875], ["Si", 0.1667, 0.6667, 0.4451], ["Si", 0.3333, 0.0, 0.4451], ["Si", 0.1667, 0.1667, 0.4451], ["Si", 0.3333, 0.5, 0.4451], ["Si", 0.5, 0.8333, 0.4451], ["Si", 0.5, 0.3333, 0.4451], ["Si", 0.6667, 0.6667, 0.4451], ["Si", 0.8333, 0.0, 0.4451], ["Si", 0.6667, 0.1667, 0.4451], ["Si", 0.8333, 0.5, 0.4451], ["Si", 0.0, 0.8333, 0.4451], ["Si", 0.0, 0.3333, 0.4451], ["C", 1.0, 0.5, 0.4312], ["C", 0.1667, 0.8333, 0.4312], ["C", 0.0, 0.0, 0.4312], ["C", 0.1667, 0.3333, 0.4312], ["C", 0.3333, 0.6667, 0.4312], ["C", 0.3333, 0.1667, 0.4312], ["C", 0.5, 0.5, 0.4312], ["C", 0.6667, 0.8333, 0.4312], ["C", 0.5, 1.0, 0.4312], ["C", 0.6667, 0.3333, 0.4312], ["C", 0.8333, 0.6667, 0.4312], ["C", 0.8333, 0.1667, 0.4312], ["Si", 1.0, 0.5, 0.3887], ["Si", 0.1667, 0.8333, 0.3887], ["Si", 0.0, 0.0, 0.3887], ["Si", 0.1667, 0.3333, 0.3887], ["Si", 0.3333, 0.6667, 0.3887], ["Si", 0.3333, 0.1667, 0.3887], ["Si", 0.5, 0.5, 0.3887], ["Si", 0.6667, 0.8333, 0.3887], ["Si", 0.5, 1.0, 0.3887], ["Si", 0.6667, 0.3333, 0.3887], ["Si", 0.8333, 0.6667, 0.3887], ["Si", 0.8333, 0.1667, 0.3887], ["C", 0.1667, 0.6667, 0.3745], ["C", 0.3333, 0.0, 0.3745], ["C", 0.1667, 0.1667, 0.3745], ["C", 0.3333, 0.5, 0.3745], ["C", 0.5, 0.8333, 0.3745], ["C", 0.5, 0.3333, 0.3745], ["C", 0.6667, 0.6667, 0.3745], ["C", 0.8333, 0.0, 0.3745], ["C", 0.6667, 0.1667, 0.3745], ["C", 0.8333, 0.5, 0.3745], ["C", 0.0, 0.8333, 0.3745], ["C", 0.0, 0.3333, 0.3745], ["H", 0.1667, 0.6667, 0.3505], ["H", 0.3333, 0.0, 0.3505], ["H", 0.1667, 0.1667, 0.3505], ["H", 0.3333, 0.5, 0.3505], ["H", 0.5, 0.8333, 0.3505], ["H", 0.5, 0.3333, 0.3505], ["H", 0.6667, 0.6667, 0.3505], ["H", 0.8333, 0.0, 0.3505], ["H", 0.6667, 0.1667, 0.3505], ["H", 0.8333, 0.5, 0.3505], ["H", 0.0, 0.8333, 0.3505], ["H", 0.0, 0.3333, 0.3505], ["Si", 0.0023, 0.5014, 0.9987], ["Si", 0.1691, 0.8337, 0.0005], ["Si", 0.9994, 0.9961, 0.999], ["Si", 0.1655, 0.3305, 0.0001], ["Si", 0.3348, 0.666, 0.0009], ["Si", 0.3325, 0.1647, 0.9975], ["Si", 0.5007, 0.503, 0.9987], ["Si", 0.6688, 0.8334, 0.0008], ["Si", 0.5018, 0.0004, 0.9994], ["Si", 0.6654, 0.3311, 0.9998], ["Si", 0.8321, 0.6665, 0.9989], ["Si", 0.8346, 0.1665, 0.0002], ["C", 0.1684, 0.6657, 0.0146], ["C", 0.3352, 0.0014, 0.0135], ["C", 0.1663, 0.1636, 0.0133], ["C", 0.3332, 0.4985, 0.0137], ["C", 0.4999, 0.8321, 0.0143], ["C", 0.4975, 0.3336, 0.0126], ["C", 0.6656, 0.6654, 0.0142], ["C", 0.8351, 0.9992, 0.0146], ["C", 0.6669, 0.166, 0.0146], ["C", 0.8335, 0.4991, 0.013], ["C", 1.0, 0.8306, 0.0139], ["C", 1.0, 0.3335, 0.0136], ["Si", 0.1672, 0.6667, 0.0565], ["Si", 0.3343, 0.0011, 0.0559], ["Si", 0.1669, 0.166, 0.0558], ["Si", 0.3339, 0.5, 0.0562], ["Si", 0.5, 0.8334, 0.0564], ["Si", 0.4993, 0.3336, 0.0555], ["Si", 0.6666, 0.6665, 0.0562], ["Si", 0.8342, 0.0002, 0.0563], ["Si", 0.667, 0.1668, 0.0563], ["Si", 0.834, 0.5002, 0.0556], ["Si", 0.0001, 0.8331, 0.056], ["Si", 0.9999, 0.3337, 0.056], ["C", 0.1667, 0.5, 0.0705], ["C", 0.3333, 0.8333, 0.0705], ["C", 0.1667, 1.0, 0.0705], ["C", 0.3333, 0.3333, 0.0705], ["C", 0.5, 0.6667, 0.0705], ["C", 0.5, 0.1667, 0.0705], ["C", 0.6667, 0.5, 0.0705], ["C", 0.8333, 0.8333, 0.0705], ["C", 0.6667, 1.0, 0.0705], ["C", 0.8333, 0.3333, 0.0705], ["C", 0.0, 0.6667, 0.0705], ["C", 0.0, 0.1667, 0.0705], ["Si", 0.1667, 0.5, 0.1129], ["Si", 0.3333, 0.8333, 0.1129], ["Si", 0.1667, 1.0, 0.1129], ["Si", 0.3333, 0.3333, 0.1129], ["Si", 0.5, 0.6667, 0.1129], ["Si", 0.5, 0.1667, 0.1129], ["Si", 0.6667, 0.5, 0.1129], ["Si", 0.8333, 0.8333, 0.1129], ["Si", 0.6667, 1.0, 0.1129], ["Si", 0.8333, 0.3333, 0.1129], ["Si", 0.0, 0.6667, 0.1129], ["Si", 0.0, 0.1667, 0.1129], ["C", 0.1667, 0.6667, 0.1271], ["C", 0.3333, 0.0, 0.1271], ["C", 0.1667, 0.1667, 0.1271], ["C", 0.3333, 0.5, 0.1271], ["C", 0.5, 0.8333, 0.1271], ["C", 0.5, 0.3333, 0.1271], ["C", 0.6667, 0.6667, 0.1271], ["C", 0.8333, 0.0, 0.1271], ["C", 0.6667, 0.1667, 0.1271], ["C", 0.8333, 0.5, 0.1271], ["C", 0.0, 0.8333, 0.1271], ["C", 0.0, 0.3333, 0.1271], ["Si", 0.1667, 0.6667, 0.1694], ["Si", 0.3333, 0.0, 0.1694], ["Si", 0.1667, 0.1667, 0.1694], ["Si", 0.3333, 0.5, 0.1694], ["Si", 0.5, 0.8333, 0.1694], ["Si", 0.5, 0.3333, 0.1694], ["Si", 0.6667, 0.6667, 0.1694], ["Si", 0.8333, 0.0, 0.1694], ["Si", 0.6667, 0.1667, 0.1694], ["Si", 0.8333, 0.5, 0.1694], ["Si", 0.0, 0.8333, 0.1694], ["Si", 0.0, 0.3333, 0.1694], ["C", 1.0, 0.5, 0.1834], ["C", 0.1667, 0.8333, 0.1834], ["C", 0.0, 0.0, 0.1834], ["C", 0.1667, 0.3333, 0.1834], ["C", 0.3333, 0.6667, 0.1834], ["C", 0.3333, 0.1667, 0.1834], ["C", 0.5, 0.5, 0.1834], ["C", 0.6667, 0.8333, 0.1834], ["C", 0.5, 1.0, 0.1834], ["C", 0.6667, 0.3333, 0.1834], ["C", 0.8333, 0.6667, 0.1834], ["C", 0.8333, 0.1667, 0.1834], ["Si", 1.0, 0.5, 0.2258], ["Si", 0.1667, 0.8333, 0.2258], ["Si", 0.0, 0.0, 0.2258], ["Si", 0.1667, 0.3333, 0.2258], ["Si", 0.3333, 0.6667, 0.2258], ["Si", 0.3333, 0.1667, 0.2258], ["Si", 0.5, 0.5, 0.2258], ["Si", 0.6667, 0.8333, 0.2258], ["Si", 0.5, 1.0, 0.2258], ["Si", 0.6667, 0.3333, 0.2258], ["Si", 0.8333, 0.6667, 0.2258], ["Si", 0.8333, 0.1667, 0.2258], ["C", 0.1667, 0.6667, 0.24], ["C", 0.3333, 0.0, 0.24], ["C", 0.1667, 0.1667, 0.24], ["C", 0.3333, 0.5, 0.24], ["C", 0.5, 0.8333, 0.24], ["C", 0.5, 0.3333, 0.24], ["C", 0.6667, 0.6667, 0.24], ["C", 0.8333, 0.0, 0.24], ["C", 0.6667, 0.1667, 0.24], ["C", 0.8333, 0.5, 0.24], ["C", 0.0, 0.8333, 0.24], ["C", 0.0, 0.3333, 0.24], ["H", 0.1667, 0.6667, 0.264], ["H", 0.3333, 0.0, 0.264], ["H", 0.1667, 0.1667, 0.264], ["H", 0.3333, 0.5, 0.264], ["H", 0.5, 0.8333, 0.264], ["H", 0.5, 0.3333, 0.264], ["H", 0.6667, 0.6667, 0.264], ["H", 0.8333, 0.0, 0.264], ["H", 0.6667, 0.1667, 0.264], ["H", 0.8333, 0.5, 0.264], ["H", 0.0, 0.8333, 0.264], ["H", 0.0, 0.3333, 0.264], ["O", 0.5539, 0.687, 0.9148], ["Al", 0.1063, 0.4941, 0.893], ["O", 0.8386, 0.5551, 0.7538], ["O", 0.4837, 0.4447, 0.7518], ["Al", 0.859, 0.8429, 0.847], ["Al", 0.8155, 0.4946, 0.6771], ["O", 0.14, 0.9124, 0.9117], ["O", 0.8063, 0.3135, 0.7966], ["O", 0.6995, 0.837, 0.7592], ["O", 0.9712, 0.4868, 0.6512], ["O", 0.9164, 0.6096, 0.8164], ["Al", 0.5203, 0.7607, 0.7754], ["O", 0.9092, 0.0123, 0.7082], ["Al", 0.4621, 0.4346, 0.7922], ["Al", 0.1233, 0.2093, 0.7755], ["O", 0.1509, 0.9578, 0.6956], ["O", 0.6644, 0.365, 0.6512], ["O", 0.9994, 0.8146, 0.8604], ["Sn", 0.5144, 0.2027, 0.8614], ["O", 0.3328, 0.1589, 0.9607], ["Al", 0.7329, 0.536, 0.8284], ["O", 0.1333, 0.4416, 0.8558], ["O", 0.418, 0.4377, 0.8404], ["O", 0.3276, 0.6601, 0.9624], ["O", 0.3568, 0.366, 0.6959], ["Al", 0.6394, 0.1846, 0.7791], ["O", 0.194, 0.6803, 0.909], ["Al", 0.677, 0.8476, 0.8925], ["Al", 0.5192, 0.6268, 0.8396], ["Al", 0.0141, 0.818, 0.6701], ["Al", 0.0142, 0.3821, 0.6764], ["O", 0.959, 0.9558, 0.6526], ["O", 0.4959, 0.1616, 0.696], ["O", 0.8166, 0.6702, 0.9631], ["O", 0.9676, 0.5591, 0.8843], ["O", 0.8258, 0.1514, 0.9639], ["O", 0.6998, 0.665, 0.8457], ["Al", 0.7734, 0.0049, 0.7358], ["Al", 0.325, 0.1052, 0.8074], ["Al", 0.1067, 0.7624, 0.885], ["O", 0.4513, 0.6791, 0.6983], ["O", 0.5, 0.0179, 0.8686], ["O", 0.8748, 0.1723, 0.6527], ["Al", 0.7847, 0.4629, 0.891], ["Al", 0.6919, 0.6595, 0.9359], ["Al", 0.3981, 0.5778, 0.9364], ["O", 0.6896, 0.0968, 0.7508], ["O", 0.4912, 0.6168, 0.7999], ["O", 0.98, 0.3063, 0.9077], ["O", 0.7016, 0.0112, 0.9108], ["O", 0.0658, 0.5017, 0.7939], ["O", 0.6322, 0.4533, 0.7977], ["O", 0.1632, 0.3705, 0.6522], ["O", 0.3039, 0.25, 0.7934], ["Al", 0.3392, 0.0001, 0.6782], ["Al", 0.2941, 0.6841, 0.7148], ["O", 0.6802, 0.4051, 0.8571], ["O", 0.6758, 0.0053, 0.6989], ["Al", 0.1747, 0.6778, 0.9481], ["O", 0.9837, 0.8505, 0.7466], ["O", 0.1795, 0.8261, 0.9645], ["O", 0.9533, 0.6671, 0.6964], ["O", 0.3137, 0.1454, 0.8471], ["Al", 0.8794, 0.8862, 0.7736], ["Al", 0.9926, 0.9396, 0.9257], ["O", 0.5179, 0.9969, 0.9631], ["Al", 0.6726, 0.999, 0.9496], ["Al", 0.4967, 0.3285, 0.677], ["Al", 0.6606, 0.1845, 0.7141], ["Al", 0.6475, 0.4466, 0.7404], ["O", 0.4765, 0.4791, 0.651], ["O", 0.25, 0.4617, 0.9126], ["O", 0.4756, 0.9739, 0.6511], ["O", 0.5058, 0.8814, 0.8004], ["O", 0.6531, 0.3207, 0.9641], ["O", 0.9195, 0.8583, 0.8097], ["Al", 0.0686, 0.0107, 0.7223], ["Al", 0.5903, 0.3138, 0.9294], ["O", 0.2049, 0.7755, 0.8492], ["Sn", 0.9651, 0.3332, 0.8261], ["O", 0.8543, 0.6655, 0.65], ["O", 0.668, 0.8406, 0.9641], ["O", 0.0747, 0.233, 0.8146], ["O", 0.8396, 0.3369, 0.6975], ["Al", 0.3145, 0.3509, 0.7331], ["O", 0.6778, 0.4999, 0.9156], ["O", 0.1227, 0.1355, 0.9154], ["O", 0.9407, 0.0708, 0.7655], ["O", 0.5033, 0.5265, 0.9609], ["O", 0.0249, 0.5211, 0.9625], ["O", 0.1973, 0.3876, 0.7583], ["O", 0.3518, 0.8532, 0.6976], ["O", 0.7069, 0.2801, 0.9045], ["Al", 0.2688, 0.0964, 0.9244], ["O", 0.7965, 0.9437, 0.8631], ["O", 0.4353, 0.21, 0.9053], ["O", 0.2014, 0.9272, 0.8013], ["O", 0.9977, 0.9857, 0.963], ["O", 0.6642, 0.8623, 0.6521], ["O", 0.1248, 0.6456, 0.7412], ["Al", 0.1852, 0.5461, 0.7636], ["O", 0.3629, 0.6792, 0.7535], ["Al", 0.8202, 0.0044, 0.6729], ["Al", 0.9918, 0.6934, 0.7339], ["Al", 0.8967, 0.4979, 0.7852], ["Sn", 0.4162, 0.8615, 0.8392], ["O", 0.1776, 0.4995, 0.6985], ["Al", 0.4978, 0.8404, 0.6757], ["Sn", 0.2193, 0.2866, 0.8515], ["O", 0.1942, 0.1649, 0.7414], ["O", 0.658, 0.4607, 0.7009], ["O", 0.5075, 0.1445, 0.8089], ["O", 0.6205, 0.275, 0.7478], ["O", 0.4972, 0.7516, 0.8606], ["O", 0.3579, 0.1647, 0.6523], ["Al", 0.0656, 0.7993, 0.824], ["Al", 0.3432, 0.5122, 0.6749], ["O", 0.3602, 0.6699, 0.6495], ["Al", 0.1133, 0.2889, 0.9281], ["Al", 0.8015, 0.1866, 0.8934], ["O", 0.1723, 0.8518, 0.6495], ["O", 0.1702, 0.3322, 0.9642], ["O", 0.8144, 0.2276, 0.8553], ["O", 0.8195, 0.8178, 0.9128]]}, "definitions": "The barrier for holes is the channel's valence edge less the insulator's, and that for electrons is the insulator's conduction edge less the channel's. By our own rule, the glass's valence edge passes over one filled level for every 20 anions, which in oxides usually puts it 0.2 to 0.7 eV under the highest, and with nitrogen can put it further. Its conduction edge passes over up to as many empty levels that are spread over fewer than ten atoms.", "notes_on_the_results": {"why_null": "Most of this design's stacks have no gap, so charge can cross their interfaces and pin the line-up. The mean barriers are left null, as are those of each stack with no gap."}, "run_times": ["r²SCAN and HSE06 on the channel's crystal (8 atoms): 8 s on 16 vCPUs (Intel Xeon).", "melt, quench and vibrations of the glass with PET-MAD, 6 runs (125 atoms): 1,728 to 5,541 s each on 4 vCPUs (AMD EPYC, Intel Xeon).", "r²SCAN relaxation of the glass in the DFT code, 6 runs (125 atoms): 141 to 239 s each on 16 vCPUs (AMD EPYC).", "levels of the glass in the DFT code, once with HSE06 and twice with dielectric-dependent PBE0, 6 runs (125 atoms): 172 to 336 s each on 16 vCPUs (AMD EPYC, Intel Xeon).", "melt and quench of the insulator on the channel with PET-MAD, 10 runs (292 atoms): 1,385 to 2,320 s each on 16 vCPUs (AMD EPYC).", "r²SCAN relaxation of the stack in the DFT code, 10 runs (388 atoms): 195 to 873 s each on 16 vCPUs (AMD EPYC, Intel Xeon)."]}